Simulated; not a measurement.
{"material": "Pm-3m TmTl(110) on P6/mmm HfB₂(10-11)", "family": "joints between two conductors", "design": {"substrate": "HfB2", "film": "TmTl", "fit": 1}, "method": "One abrupt interface between two stoichiometric slabs in vacuum, at 0 K, with the film strained to the substrate. Indices are on the axes of each space group's standard setting. Each crystal was relaxed beforehand in r²SCAN+rVV10 in VASP. The learned potential PET-MAD ranked its faces and endings, and with D3 chose the arrangement, and but for magnetic metals and some other magnets set the film's thinning and inner displacements and each slab's far face, which DFT holds as they are. r²SCAN+rVV10 in our DFT code (PAW, 480 eV, dipole correction) relaxed up to 6 Å on each side of the interface, and the same atoms of each slab alone, for up to three pairs of endings. The values are those of the pair with the highest work of separation less the cost of its two cuts, which is the potential's less what the bare slabs gain in DFT.", "check_against_measurements": {"summary": "The works were compared with published values for 30 pairs. The 6 pairs of solid elements, whose values rest on estimated surface energies, were 0.27 J/m² off (root mean square), but the 24 of a metal on a carbide, nitride or boride, mostly measured as liquid drops and then raised by 28% (the median by which the solid metals' calculated surface energies exceed their liquids' measured surface tensions), were 1.3 J/m² too high on average, and their differences hardly beat predicting none (1.15 against 1.26 J/m²). The work functions of 41 faces, nearly all of elements, were 0.31 eV off, and 0.11 eV too low on average. Works between other compounds, and the distance, are unchecked. About a fifth of the library was added after this comparison: most of its magnets, ordered alloys and semimetals, every crystal of over 24 atoms, and those with Pr, Nd or a noble gas.", "properties": {"work of separation": {"bar": "missed, with an error in a change of 1.18 J/m², against a bar of 0.45 and 1.44 for predicting no change", "least_change_taken_as_resolved": "1.45 J/m²"}, "contact potential": {"bar": "missed, with an error in a change of 0.41 eV, against a bar of 0.30 and 0.82 for predicting no change", "least_change_taken_as_resolved": "0.45 eV"}}}, "known_limit": "Where our DFT code holds a lanthanide's 4f shell in the core, it uses pslibrary's PAW files with an added f projector. That projector was set by agreement with VASP, so a repeat in VASP isn't wholly independent.", "warnings": ["The 4f electrons of Tm are held in the core, as for a trivalent atom, by pslibrary's PAW files with an added f projector that was set by agreement with VASP.", "Nothing tests how far the two crystals would react in time, or whether this interface could be grown. Other faces, endings or oxygen contents can give very different values."], "substrate": {"formula": "HfB2", "space_group": "P6/mmm", "lattice_lengths_A": [3.133, 3.133, 3.475], "face": "(10-11)", "cells_in_the_ending": 1, "outer_planes_before_relaxing": "B, Hf at 0.4 Å, B at 0.7 Å, B at 2.1 Å", "on_the_relaxed_bare_face": "each element's outermost atom lies at a depth of 0.0 Å for B and 0.2 Å for Hf", "bare_work_function_eV": 4.35}, "film": {"formula": "TmTl", "space_group": "Pm-3m", "lattice_lengths_A": [3.707, 3.707, 3.707], "face": "(110)", "cells_in_the_ending": 1, "outer_planes_before_relaxing": "TmTl, TmTl at 2.6 Å", "on_the_relaxed_bare_face": "each element's outermost atom lies at a depth of 0.0 Å for Tl and 0.2 Å for Tm", "note": "The lattice lengths are the unstrained crystal's, and the bare levels the strained film's.", "bare_work_function_eV": 3.97}, "fit": "3 cells of TmTl(110) on 4 of HfB₂(10-11), with [1-11] along [1-210], in 55.2 Å² and 102 atoms; the film is strained by −2.4% and −2.9% in the plane and +2.9% along its normal", "values": {"work_of_separation_J_per_m2": 2.66, "shortest_distance_across_A": 2.54, "contact_potential_eV": -0.38}, "standard_errors": {}, "definitions": {"work_of_separation_J_per_m2": "The energy to part the interface into two relaxed slabs, with the film still strained.", "shortest_distance_across_A": "The shortest distance between an atom of the substrate and one of the film.", "contact_potential_eV": "The film's work function less the substrate's, on the bare faces that join."}, "search": ["the learned potential PET-MAD, with D3's dispersion, relaxed 32 placings, and has a work of separation of 3.02 J/m² for this one", "HfB₂ ends, before relaxing and in one cell of its face, in B, Hf at 0.4 Å, B at 0.7 Å, B at 2.1 Å", "TmTl ends, before relaxing and in one cell of its face, in TmTl, TmTl at 2.6 Å", "the potential has no spin, and was given Y in place of Tm"], "other_endings": [], "bonding": "shortest distance across 2.54 Å (Tm–B, the film's atom first); contacts within 1.17 times their covalent radii and 0.7 Å of both atoms' shortest: Tm–B 12.7 per nm² at 2.54–2.97 Å, Tl–B 3.6 per nm² at 2.56–2.58 Å, Tl–Hf 7.2 per nm² at 3.05–3.16 Å, Tm–Hf 5.4 per nm² at 3.08–3.31 Å", "structure": {"cell_A": [[-6.266, 0.0, 0.0], [0.0, -8.818, 0.0], [0.0, 0.0, 38.4]], "symbols": "B Hf B B Hf B B Hf B B Hf B B Hf B B Hf B B Hf B B Hf B B Hf B B Hf B B Hf B B Hf B B Hf B B Hf B B Hf B B Hf B B Hf B B Hf B B Hf B B Hf B B Hf B B Hf B B Hf B B Hf B Tm Tl Tm Tl Tm Tl Tm Tl Tm Tl Tm Tl Tm Tl Tm Tl Tm Tl Tm Tl Tm Tl Tm Tl Tm Tl Tm Tl Tm Tl", "substrate_atoms": 72, "positions_from_the_learned_potential_A": [[-4.7, -2.13, 6.81], [-3.13, -3.98, 7.07], [-3.13, -1.51, 7.29], [-3.13, -0.36, 8.82], [-4.7, -2.28, 9.21], [-3.13, -4.2, 9.51], [-3.13, -3.08, 10.96], [-3.13, -0.59, 11.31], [-4.7, -2.53, 11.66], [-4.7, -1.41, 13.08], [-3.13, -3.34, 13.43], [-3.13, -0.86, 13.8], [-4.7, -4.14, 15.19], [-4.69, -1.67, 15.57], [-3.13, -3.59, 15.9], [-3.12, -2.5, 17.46], [-4.72, -4.38, 17.61], [-4.69, -1.93, 18.02], [-1.56, -2.13, 6.81], [-6.26, -3.98, 7.07], [-6.26, -1.51, 7.29], [-6.27, -0.36, 8.82], [-1.57, -2.28, 9.21], [-0.0, -4.2, 9.51], [-6.27, -3.08, 10.96], [-0.0, -0.59, 11.31], [-1.57, -2.53, 11.66], [-1.57, -1.41, 13.08], [-0.0, -3.34, 13.43], [-0.0, -0.86, 13.8], [-1.57, -4.14, 15.2], [-1.57, -1.67, 15.59], [-6.26, -3.57, 15.9], [-6.26, -2.45, 17.39], [-1.54, -4.38, 17.61], [-1.56, -1.9, 18.1], [-3.13, -6.54, 6.81], [-1.57, -8.39, 7.07], [-1.56, -5.92, 7.29], [-1.57, -4.77, 8.82], [-3.13, -6.69, 9.21], [-1.57, -8.6, 9.51], [-1.57, -7.49, 10.96], [-1.57, -5.0, 11.31], [-3.13, -6.93, 11.66], [-3.13, -5.82, 13.08], [-1.57, -7.75, 13.43], [-1.57, -5.26, 13.78], [-3.13, -8.57, 15.24], [-3.14, -6.08, 15.54], [-1.58, -8.01, 15.93], [-1.57, -6.84, 17.29], [-3.12, -8.77, 17.76], [-3.15, -6.24, 17.97], [-6.26, -6.54, 6.81], [-4.7, -8.39, 7.07], [-4.7, -5.92, 7.29], [-4.7, -4.77, 8.82], [-0.0, -6.69, 9.21], [-4.7, -8.6, 9.51], [-4.7, -7.49, 10.96], [-4.7, -5.0, 11.31], [-6.27, -6.93, 11.66], [-0.0, -5.82, 13.08], [-4.7, -7.76, 13.44], [-4.7, -5.26, 13.78], [-0.0, -8.57, 15.23], [-6.26, -6.08, 15.52], [-4.7, -8.01, 15.94], [-4.71, -6.87, 17.4], [-0.01, -8.76, 17.72], [-0.01, -6.28, 17.9], [-1.55, -1.13, 31.51], [-4.68, -1.13, 31.59], [-3.64, -8.47, 28.7], [-2.59, -2.59, 28.72], [-1.55, -1.12, 25.95], [-4.69, -1.12, 25.95], [-3.73, -8.47, 23.14], [-2.5, -2.64, 23.25], [-1.38, -0.76, 20.69], [-4.63, -0.77, 20.3], [-3.64, -4.07, 31.51], [-0.51, -4.07, 31.59], [-5.73, -2.59, 28.7], [-4.68, -5.53, 28.72], [-3.64, -4.06, 25.95], [-0.51, -4.06, 25.95], [-5.64, -2.57, 23.12], [-4.47, -5.46, 23.04], [-3.15, -3.45, 20.17], [-6.26, -3.69, 20.2], [-5.73, -7.01, 31.51], [-2.59, -7.01, 31.59], [-1.55, -5.53, 28.7], [-0.51, -8.46, 28.72], [-5.73, -7.0, 25.95], [-2.6, -7.0, 25.95], [-1.38, -5.58, 22.95], [-0.55, -8.43, 23.39], [-4.86, -6.6, 20.07], [-1.73, -6.66, 20.01]], "relaxed_positions_A": [[-4.7, -2.13, 6.81], [-3.13, -3.98, 7.07], [-3.13, -1.51, 7.29], [-3.13, -0.36, 8.82], [-4.7, -2.28, 9.21], [-3.13, -4.2, 9.51], [-3.13, -3.08, 10.96], [-3.13, -0.59, 11.31], [-4.7, -2.53, 11.66], [-4.7, -1.41, 13.08], [-3.13, -3.33, 13.44], [-3.13, -0.85, 13.79], [-4.7, -4.14, 15.22], [-4.7, -1.66, 15.6], [-3.13, -3.57, 15.93], [-3.13, -2.5, 17.47], [-4.72, -4.37, 17.62], [-4.69, -1.95, 18.04], [-1.56, -2.13, 6.81], [-6.26, -3.98, 7.07], [-6.26, -1.51, 7.29], [-6.27, -0.36, 8.82], [-1.57, -2.28, 9.21], [-0.0, -4.2, 9.51], [-6.27, -3.08, 10.96], [0.0, -0.59, 11.31], [-1.57, -2.53, 11.66], [-1.57, -1.41, 13.08], [-0.0, -3.33, 13.44], [-0.0, -0.85, 13.8], [-1.57, -4.15, 15.23], [-1.57, -1.66, 15.61], [-6.27, -3.56, 15.92], [-6.27, -2.45, 17.41], [-1.54, -4.39, 17.67], [-1.57, -1.9, 18.11], [-3.13, -6.54, 6.81], [-1.57, -8.39, 7.07], [-1.56, -5.92, 7.29], [-1.57, -4.77, 8.82], [-3.13, -6.69, 9.21], [-1.57, -8.6, 9.51], [-1.57, -7.49, 10.96], [-1.57, -5.0, 11.31], [-3.13, -6.93, 11.66], [-3.13, -5.82, 13.08], [-1.57, -7.75, 13.44], [-1.57, -5.25, 13.78], [-3.14, -8.57, 15.26], [-3.13, -6.07, 15.57], [-1.58, -8.0, 15.95], [-1.58, -6.84, 17.32], [-3.12, -8.79, 17.77], [-3.16, -6.26, 18.0], [-6.26, -6.54, 6.81], [-4.7, -8.39, 7.07], [-4.7, -5.92, 7.29], [-4.7, -4.77, 8.82], [-0.0, -6.69, 9.21], [-4.7, -8.6, 9.51], [-4.7, -7.49, 10.96], [-4.7, -5.0, 11.31], [-6.27, -6.93, 11.66], [0.0, -5.82, 13.08], [-4.7, -7.75, 13.45], [-4.7, -5.25, 13.78], [-0.0, -8.56, 15.26], [-6.27, -6.07, 15.55], [-4.7, -8.0, 15.96], [-4.71, -6.87, 17.41], [-0.01, -8.77, 17.75], [-0.01, -6.29, 17.93], [-1.27, -0.98, 31.31], [-4.4, -0.98, 31.39], [-3.36, -8.32, 28.5], [-2.31, -2.44, 28.52], [-1.27, -0.97, 25.75], [-4.41, -0.97, 25.75], [-3.51, -8.33, 22.99], [-2.36, -2.49, 23.14], [-1.33, -0.85, 20.65], [-4.61, -0.73, 20.32], [-3.36, -3.92, 31.31], [-0.23, -3.92, 31.39], [-5.45, -2.44, 28.5], [-4.4, -5.38, 28.52], [-3.36, -3.91, 25.75], [-0.23, -3.91, 25.75], [-5.48, -2.46, 23.03], [-4.46, -5.37, 22.96], [-3.21, -3.37, 20.11], [-6.25, -3.77, 20.32], [-5.45, -6.86, 31.31], [-2.31, -6.86, 31.39], [-1.27, -5.38, 28.5], [-0.23, -8.32, 28.52], [-5.45, -6.85, 25.75], [-2.32, -6.85, 25.75], [-1.38, -5.42, 22.87], [-0.32, -8.24, 23.18], [-4.87, -6.57, 20.02], [-1.73, -6.71, 20.07]], "largest_force_eV_per_A": 0.057}, "run_times": ["structure search with the learned potential PET-MAD and D3 (102 atoms): 108 s on 16 vCPUs (Intel Xeon).", "r²SCAN+rVV10 relaxation of a slab in our DFT code, 3 runs (30 to 102 atoms): 61 to 582 s each on 16 vCPUs (Intel Xeon).", "r²SCAN+rVV10 single point of a slab in our DFT code, 3 runs (30 to 102 atoms): 39 to 270 s each on 16 vCPUs (Intel Xeon)."]}